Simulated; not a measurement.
{"formula": "NbS2Br2", "space_group": "C2/m", "property": "band gap under pressure", "method": {"name": "r²SCAN+rVV10, from cells of slightly less and more volume with the shape and atoms relaxed, at 0 K", "program": "dft", "known_error": "In our tests of r²SCAN on nine mostly stiff crystals without moments, the gap's dE/d ln V was on average 1.0 eV from the measured one and its dE/dP 7 meV per GPa, though a soft crystal's error per GPa can be many times that."}, "notes": ["Its molecules, chains or layers are only weakly bound to one another, so the modulus, and any slope per GPa, is rough.", "The remaining notes are on the crystal's structure and ground state.", "The gap in r²SCAN+rVV10 is typically 20 to 30% too narrow, by our tests."], "structure": {"cell": {"a": 6.593, "b": 11.357, "c": 6.918, "beta": 110.16}, "sites": [["Nb", "4g", 0, 0.1256, 0], ["S", "4i", 0.1419, 0, 0.3131], ["S", "4i", 0.3261, 0, 0.1338], ["Br", "8j", 0.2302, 0.2036, 0.7635]], "relaxed_in": "r²SCAN+rVV10", "starting_structure": "a calculated one from the Materials Project"}, "values": {"gap_slope_with_pressure_meV_per_GPa": -50.8, "gap_slope_with_log_volume_eV": 1.1, "least_direct_gap_slope_with_log_volume_eV": 1.0, "hydrostatic_bulk_modulus_GPa": 21.6}, "ground_state": {"method": "r²SCAN+rVV10", "program": "dft", "energy_above_hull_meV_per_atom": 0, "band_gap_eV": 1.61, "magnetic_order": "none"}, "notes_on_the_results": {"notes": ["With 2% less and more volume (steps of 0.02 in ln V), and the shape and atoms relaxed, the pressure changes by +0.48 and −0.38 GPa, which is a bulk modulus of 21.6 GPa. Each 1% of volume changes a by 0.22%, b by 0.07% and c by 0.64%, and the angles too.", "The r²SCAN+rVV10 gap changes by −23 meV when squeezed and by +21 meV when stretched, so dE/d ln V is 1.10 eV and dE/dP is −50.8 meV per GPa.", "The least direct gap changes by −21 meV when squeezed and by +19 meV when stretched, so its dE/d ln V is 1.00 eV and its dE/dP is −46.3 meV per GPa."]}, "run_times": {"this_property": ["r²SCAN+rVV10 relaxation in a fixed cell, 7 runs (10 atoms, 180 k-points): from 6 s (1 step) to 19 s (4 steps) on 16 vCPUs (AMD EPYC), summing to 98 s.", "r²SCAN+rVV10 single point with band energies, 3 runs (10 atoms, 36 k-points, bands at 59 k-points): 7 to 10 s each on 16 vCPUs, summing to 26 s.", "Together these used 33 vCPU-minutes."]}}